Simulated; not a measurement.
{"step": "Al(CH3O)(CH3)2* → Al(CH3O)(CH3)* + CH3*", "face": "Al₃Ta(110)", "about": "Part of a network of reactions for the thermal atomic layer deposition of Al3Ta on itself. The slab was cut from the crystal at rev-vdW-DF2's lattice (a = 3.846, c = 8.550 Å), and is 8.1 Å thick, with its lowest 57% of atoms held and Al outermost. In rev-vdW-DF2 it had the lowest surface energy of 23 endings of 9 low-index faces that aren't polar, each in its smallest cell, at chemical potentials midway between those of the film's equilibria with its two neighbouring solids. In rev-vdW-DF2's tests of this slab with Cl, CO and an adatom, a finer k-mesh than the energies' moved an energy of adsorption by up to 0.01 eV (0.7%), a wider cell (where the site was the same) by 0.01 eV (0.6%), and more held layers by 0.04 eV (2.3%), where the percentages are of those energies' mean size.", "method": "Plane-wave PAW DFT in our DFT code. rev-vdW-DF2 made the structures and vibrations, from starts that learned potentials proposed, and r²SCAN+rVV10, optB88-vdW and RPBE are single points on those structures. optB88-vdW is close kin to rev-vdW-DF2, so their agreement shows little, and RPBE has no dispersion, so it binds large fragments too weakly. A star marks what is adsorbed. Each fragment is alone in its cell on a clean face, where a film that grows is crowded and rough. Energies are electronic, with no zero-point energy unless they say so. The slab is Al66Ta18, with its lowest 48 atoms held, in a cell of 1.40 nm² by 25 Å, with a dipole correction. Its k-mesh is 2×2 shifted for structures and 3×3 for energies, which are extrapolated from a Gaussian smearing of 0.2 eV. Each energy had a search for lower electronic states. rev-vdW-DF2's also tested for a magnet, and the other methods have spin only where it found one. Wavenumbers are with the slab held still, so by the reduced mass the stretch of a bond to one of its atoms is too low, by up to about half where that atom is much the lighter. Reactants and products are each at their lowest found, and apart, from runs that aren't among those timed here. Free molecules and solids were relaxed in rev-vdW-DF2 too, in cells and meshes of their own, and each method has one cutoff for them and the slab. Atoms count as bonded within 1.22 times the sum of their covalent radii plus 0.1 Å, and hollows of different stacking aren't told apart.", "search": "The learned potential PET-MAD began 18 scans and 40 guesses with the bonds half made, and refined the lowest, which it also tried at 24 other places. Another learned potential climbed from 32 copies of the lowest tops. DFT tried 3 of the lowest paths, and a lower one may exist. Moves between sites and conformers are taken to be faster than the step. One calculator jumped between all these structures, which is the likely cause of any warning on its trajectory's energy.", "known_errors": ["Against 15 barriers of small molecules on Ru, Rh, Ir and NiAl, derived from measurements (three are those of functionals that match molecular beams, one of them RPBE), the mean absolute error was 0.41 eV (46% of the mean size) in rev-vdW-DF2, 0.50 (55%) in r²SCAN+rVV10, 0.35 (39%) in optB88-vdW and 0.16 (18%) in RPBE. On average rev-vdW-DF2 put the 7 from the gas 0.56 eV (77%) too low, the 5 splittings on the surface 0.29 eV (31%) too low and the 3 recombinations 0.28 eV (22%) too high. In rev-vdW-DF2, 29 differences between them of over 0.2 eV (0.87 on average) were 58% off, and 86% had the right sign. So rev-vdW-DF2 missed our pass mark (0.2 eV and 25%, with differences under 50% off and 85% right in sign). RPBE met it. Trends between faces are barely tested. No measured case had a halogen, a precursor or a large ligand, or was on Mo or a silicide.", "In all 26 whole reactions that were checked against tabulated enthalpies (of metal halides, carbonyls and RuO₄), all four methods put the way from the gaseous precursor to the film too far uphill, by a mean 1.6 to 1.9 eV a molecule (47% to 57% of the mean size). Their spread doesn't show this error, and how it's shared among the steps is unknown.", "A random 162 steps were searched again on PET-MAD alone, about three times as hard and from another seed. In rev-vdW-DF2 its top was over 0.1 eV lower (about 14% of a typical barrier) in 24, and that much higher in 11. Only 10 of the lower ones were converged saddles that lead to the products, and those were at most 0.5 eV lower.", "As a test of the program alone, VASP made r²SCAN+rVV10 single points on the same structures for 1099 steps of smaller fragments without spin. Its barriers differed from our DFT code's by a mean 0.004 eV (0.6% of their mean size), and by at most 0.03."], "outcome": "On the lowest proposed path DFT couldn't converge this step's saddle, so the barrier is only an estimate, which may be too high or too low. The top is no stationary point: DFT relaxed it with its reacting coordinates held where PET-MAD's path was highest, and with springs on any other bond within the adsorbate that was about to part. ", "reaction_energy_eV": {"rev-vdW-DF2": 0.23, "r²SCAN+rVV10": 0.34, "optB88-vdW": 0.21, "RPBE": 0.06, "range": "0.28 eV, 133% of their mean size (0.13 eV without RPBE)", "signs": "agree"}, "in_rev-vdW-DF2": {"apart": {"Al(CH3O)(CH3)2*": "Al to 4 Al and 1 Ta; C to 1 Al; O to 1 Al", "Al(CH3O)(CH3)*": "Al to 4 Al and 1 Ta; O to 1 Al", "CH3*": "C to 1 Al"}, "at_the_top": {"bonds_to_the_slab_Å": {"Al1–Ta(s)": [2.71], "Al1–Al(s)": [2.78, 2.89, 3.02], "C2–Al(s)": [2.04], "O14–Al(s)": [1.88]}, "own_bonds_Å": {"Al1–C6": 1.98, "Al1–O14": 1.86, "C10–O14": 1.44}, "bader_charge_e": -0.94, "bader_charges_e": {"Al1": 1.48, "C2": -0.69, "C6": -0.72, "C10": 0.47, "O14": -1.47}, "work_function_eV": {"clean": 4.01, "with_it": 3.77}, "d_band_centre_of_the_bonded_atoms_when_clean_eV": 0.47, "largest_move_of_a_slab_atom_Å": 0.27, "wavenumbers_cm-1": "95i 64i 24i 65 78 91 108 139 155 189 197 228 238 392 433 484 596 613 627 643 663 1011 1133 1155 1174 1185 1379 1394 1395 1404 1424 1439 1447 2906 2919 2927 2975 2987 2996 2998 3005 3016", "structure_Å": "Al1 0.00 0.00 1.50; C2 -1.68 -2.32 2.28; H3 -1.33 -3.37 2.41; H4 -1.12 -1.71 3.00; H5 -2.74 -2.29 2.58; C6 -0.40 0.94 3.19; H7 0.49 0.96 3.84; H8 -1.22 0.47 3.75; H9 -0.69 1.99 3.01; C10 1.80 -1.87 3.05; H11 2.76 -1.36 3.23; H12 1.99 -2.95 2.94; H13 1.12 -1.70 3.89; O14 1.21 -1.37 1.84; Ta(s) -0.17 0.13 -1.21; Al(s) 1.28 -2.02 0.08; Al(s) -1.60 -2.06 0.25; Al(s) 1.21 2.30 -0.03"}}, "notes": ["No barrier was sought between the gas and its adsorbed state.", "In rev-vdW-DF2, r²SCAN+rVV10, optB88-vdW the top lies below the reactants or the products, so the barrier is only the rise to the higher of those."], "run_times": ["a search for a fragment's poses with the learned potential PET-MAD (98 atoms): 1,369 s on 16 vCPUs (Intel Xeon).", "a search for a step's saddles with the learned potential PET-MAD (98 atoms): 654 s on 16 vCPUs (Intel Xeon).", "rev-vdW-DF2 search for a saddle and its ends in our DFT code, with the learned potential PET-MAD choosing the steps, 2 runs (98 atoms): 1,286 to 6,787 s each on 16 vCPUs (Intel Xeon).", "rev-vdW-DF2 relaxation of a slab in our DFT code (84 atoms): 35 s on 16 vCPUs (AMD EPYC).", "rev-vdW-DF2 single point on a slab in our DFT code, with a search for lower electronic states, 3 runs (84 to 98 atoms): 18 to 327 s each on 16 vCPUs (AMD EPYC, Intel Xeon).", "r²SCAN+rVV10 single point on a slab in our DFT code, with a search for lower electronic states, 2 runs (84 to 98 atoms): 126 to 148 s each on 16 vCPUs (AMD EPYC).", "optB88-vdW single point on a slab in our DFT code, with a search for lower electronic states, 2 runs (84 to 98 atoms): 29 to 49 s each on 16 vCPUs (AMD EPYC).", "RPBE single point on a slab in our DFT code, with a search for lower electronic states, 2 runs (84 to 98 atoms): 28 to 183 s each on 16 vCPUs (AMD EPYC, Intel Xeon).", "searches for saddles and their ends with a learned potential, and not DFT (98 atoms): 13 s on one shared H100.", "rev-vdW-DF2 force constants of an adsorbate by finite differences in our DFT code, 3 runs (98 atoms): 545 to 959 s each on 16 vCPUs (AMD EPYC, Intel Xeon)."]}